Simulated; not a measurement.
{"formula": "Ti4GePN2", "space_group": "P-6m2", "property": "electric field gradients and quadrupole couplings", "method": {"name": "r²SCAN", "program": "dft", "known_error": "In our tests on 74 crystals, 83 quadrupole couplings of various elements lay typically 10% from the measured ones, and within 25% four times in five, though small ones can be far off."}, "notes": ["The gradients are for atoms at rest. Vzz is the tensor's principal value of largest size. A coupling is the size of eQVzz/h, for the isotope's tabulated quadrupole moment Q (Stone, IAEA, INDC(NDS)-0833, 2021). A site's number counts its element's sites in the structure's order."], "caution": "Some of these results are doubtful; see the notes after them.", "values": {"sites": {"Ti1": {"Vzz_1e21_V_per_m2": -0.41, "asymmetry": 0.0, "isotope": "49Ti", "quadrupole_coupling_size_MHz": 2.46, "highest_NQR_line_MHz": 0.527}, "Ti2": {"Vzz_1e21_V_per_m2": 0.49, "asymmetry": 0.0, "isotope": "49Ti", "quadrupole_coupling_size_MHz": 2.93, "highest_NQR_line_MHz": 0.629}, "Ge": {"Vzz_1e21_V_per_m2": -19.3, "asymmetry": 0.0, "isotope": "73Ge", "quadrupole_coupling_size_MHz": 91.4, "highest_NQR_line_MHz": 15.2}, "P": {"Vzz_1e21_V_per_m2": -2.9, "asymmetry": 0.0}, "N": {"Vzz_1e21_V_per_m2": 0.0}}}, "structure": {"cell": {"a": 3.097, "c": 12.012}, "sites": [["Ti", "2g", 0, 0, 0.357], ["Ti", "2h", "1/3", "2/3", 0.1693], ["Ge", "1a", 0, 0, 0], ["P", "1d", "1/3", "2/3", 0.5], ["N", "2i", "2/3", "1/3", 0.2609]], "relaxed_in": "r²SCAN", "starting_structure": "a calculated one from the Open Quantum Materials Database"}, "ground_state": {"method": "r²SCAN", "program": "dft", "energy_above_hull_meV_per_atom": 49, "magnetic_order": "none"}, "notes_on_the_results": {"notes": ["At N, Vzz is under 0.005 in size, and is counted as zero.", "At Ti1, Ti2, Ge and P, a coarser mesh of k-points may change the gradient by up to a quarter, or by 0.04 × 10²¹ V/m² where it is small."]}, "run_times": {"this_property": ["r²SCAN single point with electric field gradients (8 atoms, 4,732 k-points): 12 s on 16 vCPUs (AMD EPYC).", "r²SCAN single point with electric field gradients (8 atoms, 2,646 k-points): 28 s on 4 vCPUs (AMD EPYC).", "Together these used 5.1 vCPU-minutes."]}}